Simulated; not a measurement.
{"formula": "Na2CeYS4", "space_group": "P2/m", "property": "relaxed structure and formation energy", "method": {"name": "r²SCAN", "program": "dft", "known_error": "On compounds other than oxides and halides in our tests, it missed measured formation enthalpies by 0.06 eV per atom and volumes by 1.6% on average. Its competing phases and elements may have used any of our builds. Put on one zero, their energies agreed within 0.13 meV per atom in nine of ten, but about one magnetic run in fifty ended in another state."}, "notes": ["A learned potential took the relaxation's first steps, and DFT finished it. No distortion of lower symmetry was looked for, except any that an order of spins or orbitals brings, so the crystal may be unstable against one.", "The hull is built from a list of measured and predicted phases of these elements, in the same method. Most of those were relaxed by a learned potential and then loosely by DFT, which in a few left the potential's cell as it was.", "In our tests the cohesive energies of 22 transition metals missed by 0.4 eV per atom on average, and a compound carries its elements' errors in proportion.", "A label such as Na1 counts that element's sites, in the structure's order.", "The formation energy is relative to bcc Na, fcc Ce, hcp Y (ferromagnetic in r²SCAN, unlike the real metal; the moments lower that metal by about 40 meV per Y atom) and orthorhombic S₈.", "Our list of phases has no other structure of this formula, so none was compared.", "r²SCAN leaves the 4f electron of trivalent Ce at the Fermi level, which can make an insulator a metal. A partly filled 4f shell has several states in r²SCAN, and a calculation can end in one that is up to 0.1 eV per atom above the lowest.", "Beside the open 4f shell of trivalent Ce, Eu or Yb, the gap in r²SCAN usually opens at the 4f levels, and was 4 to 8 times too narrow in our tests on five oxides.", "r²SCAN can choose the wrong magnetic order, or give one to a crystal that really has none.", "The moment on Ce is the spin alone, without the orbital moment, which opposes the spin and is usually larger."], "caution": "Some of these results are doubtful; see the notes after them.", "structure": {"cell": {"a": 7.06, "b": 4.071, "c": 7.024, "beta": 109.54}, "sites": [["Na", "1a", 0, 0, 0], ["Na", "1e", 0.5, 0.5, 0], ["Ce", "1f", 0, 0.5, 0.5], ["Y", "1g", 0.5, 0, 0.5], ["S", "2m", 0.2538, 0, 0.7335], ["S", "2n", 0.265, 0.5, 0.2703]], "relaxed_in": "r²SCAN", "before_relaxation": {"source": "a calculated one from the Alexandria database", "space_group": "P2/m", "cell": {"a": 7.041, "b": 4.066, "c": 7.074, "beta": 109.38}, "sites": [["Na", "1a", 0, 0, 0], ["Na", "1e", 0.5, 0.5, 0], ["Ce", "1f", 0, 0.5, 0.5], ["Y", "1g", 0.5, 0, 0.5], ["S", "2m", 0.2508, 0, 0.7313], ["S", "2n", 0.2635, 0.5, 0.2715]]}}, "values": {"formation_energy_eV_per_atom": -2.113, "energy_above_hull_meV_per_atom": 7, "cohesive_energy_eV_per_atom": 4.87, "band_gap_eV": 0.7, "gap_is_direct": true, "least_direct_gap_eV": 0.7, "density_g_per_cm3": 3.52, "volume_Å3_per_atom": 23.78, "magnetic_order": "ferromagnetic", "kind_of_order_is_decided_in_this_method": false, "net_moment_μB_per_formula_unit": 1.0, "dimensions_of_bonding": 3, "is_polar": false, "nearest_neighbours_Å": {"Y–S": 2.76, "Ce–S": 2.84, "Na–S": 2.91}, "neighbours": {"Na1": "6 S (4 at 2.98 and 2 at 2.99 Å) [NaS₆ octahedron, angles 86 to 94°]", "Na2": "6 S at 2.91 Å [NaS₆ octahedron, angles 86 to 94°]", "Ce": "6 S (4 at 2.84 and 2 at 2.85 Å) [CeS₆ octahedron, angles 85 to 95°]", "Y": "6 S (2 at 2.76 and 4 at 2.78 Å) [YS₆ octahedron, angles 86 to 94°]", "S1": "1 Y at 2.76 Å, 2 Ce at 2.84 Å and 3 Na (2 at 2.91 and 1 at 2.99 Å)", "S2": "2 Y at 2.78 Å, 1 Ce at 2.85 Å and 3 Na (1 at 2.91 and 2 at 2.98 Å)"}, "lowest_mixture_of_other_formulas": [{"formula": "NaCeS2", "space_group": "R-3m", "share_of_atoms": 0.5, "formation_energy_eV_per_atom": -2.094, "structure_is_from": "the Materials Project"}, {"formula": "NaYS2", "space_group": "R-3m", "share_of_atoms": 0.5, "formation_energy_eV_per_atom": -2.146, "structure_is_from": "the Materials Project"}], "energy_above_that_mixture_meV_per_atom": 7}, "notes_on_the_results": {"notes": ["The lowest orders that were compared lie within 1 meV per magnetic atom of each other, so in this method the crystal would order only below about 10 K, if at all, unless other pairs of spins couple more strongly.", "Through its 6 S, Na1 shares edges with 6 Na, 4 Ce and 2 Y, and corners with 6 Y. Through its 6 S, Na2 shares edges with 6 Na, 2 Ce and 4 Y, and corners with 6 Ce. Through its 6 S, Ce shares edges with 6 Na, 2 Ce and 4 Y, and corners with 6 Na. Through its 6 S, Y shares edges with 6 Na, 4 Ce and 2 Y, and corners with 6 Na.", "The magnetic order is undecided, since the lowest states are too close to rank with confidence.", "The gap depends on the order: in r²SCAN and on the same k-points, another state, with opposed spins and no net moment, has a gap that is 0.09 eV wider.", "The band gap is direct, at the zone-boundary point k = (0.5, 0.5, −0.5). Both edges of the gap belong to the majority spin. The valence bands are as high at the zone-boundary point k = (0.5, 0.5, 0), to within 0.01 eV. Here k is in the reciprocal axes of the conventional cell."]}, "run_times": {"relaxation_and_ground_state": ["The learned potential PET-MAD, first guess at the structure, which DFT may not use (8 atoms): 13 s on 4 vCPUs (AMD EPYC).", "r²SCAN single point, 15 runs (spin-polarised): from 32 s (8 atoms, 54 k-points, light settings) to 57 s (16 atoms, 30 k-points, light settings) on 4 vCPUs (Intel Xeon), summing to 9.8 min.", "r²SCAN single point, 4 runs (spin-polarised): from 38 s (16 atoms, 120 k-points) to 59 s (8 atoms, 256 k-points) on 16 vCPUs (Intel Xeon), summing to 3.4 min.", "r²SCAN relaxation (8 atoms, 96 k-points, spin-polarised, 7 steps): 84 s on 16 vCPUs (Intel Xeon).", "r²SCAN single point (8 atoms, 54 k-points, light settings): 9 s on 4 vCPUs (Intel Xeon).", "r²SCAN single point with band energies, 2 runs (8 atoms, 240 k-points, spin-polarised): 49 s (bands at 32 k-points) and 55 s (bands at 211 k-points) on 16 vCPUs (Intel Xeon).", "Together these used 2.4 vCPU-hours."]}}